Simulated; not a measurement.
{"material": "amorphous Ge₀.₈Ga₀.₂O₁.₉ on GaN", "family": "amorphous insulators on GaN and silicon carbide", "design": {"channel": "GaN", "host": "Ge", "guest": "Ga", "share": 0.2, "nitrogen": 0}, "what": "one cell of amorphous Ge₀.₈Ga₀.₂O₁.₉", "formula": "Ga8Ge32O76", "method": "Quenched from the melt with the learned potential PET-MAD, which also gave the vibrations, and relaxed with its cell in r²SCAN (our DFT code). The gap with vibrations is from one snapshot, so its difference from the gap at rest is noisy. A gap is at Γ. It passes over one filled level for every 20 anions, and up to as many empty ones that are spread over fewer than ten atoms. The optical permittivity is from r²SCAN in VASP.", "check_against_measurements": {"summary": "Barriers for holes were compared with 18 photoemission values from three groups, mostly of simple oxides on GaN. A change of insulator within one group's values was 0.63 eV off, against 1.03 eV for predicting no change, but among the metal oxides alone it was hardly better than predicting no change. Barriers for electrons failed the same check (1.6 eV off, no better than no change), and oxynitrides, the interface's own dipole and the other properties are unchecked.", "properties": {"barrier for holes": {"bar": "missed, with an error in a change of 0.63 eV, where 0.5 was allowed and predicting no change gives 1.03", "least_change_taken_as_resolved": "0.65 eV"}}, "failed": {"barrier for electrons": "an error in a change of 1.63 eV, against a bar of 0.50 and 1.60 for predicting no change"}}, "known_limit": "Against 12 measured cases on GaN and SiC, ten of this method's conduction edges were within about 0.8 eV, as often high as low. MgO's was about 3 eV too low, and that of an oxide of Al and Ti 1.5 eV too high. So a change in the barrier for electrons between insulators was no better than predicting none.", "caveats": ["By our own rule, a cell is partly crystallised if its cations' strongest Bragg peak is over half a perfect crystal's. Glassy ones have 0.15 to 0.4 of it, and some lie between.", "The hybrid's gaps of these glasses can miss those of real films by about 2 eV either way. Silica's is 9.9 eV against a measured 8.9 (Afanas'ev and Stesmans, 2000), and MgO's barriers on GaN are 2.3 eV for holes and 0.1 for electrons, against a measured 1.2 and 2.8 (Supardan and colleagues, 2019)."], "quench_ps": 14.4, "partly_crystallised": false, "density_g_cm3": 3.426, "optical_permittivity_zz": 2.44, "gap_ev": {"r2scan": 3.642, "hse06": 4.848, "dielectric_dependent_pbe0": 7.31, "dielectric_dependent_pbe0_with_vibrations": 6.845}, "cations": {"Ga": {"anions_around": 4.375, "median_bond_angstrom": 1.862}, "Ge": {"anions_around": 4.0, "median_bond_angstrom": 1.748}}, "largest_force_left_ev_angstrom": 0.051, "structure_from_learned_potential": {"lattice_angstrom": [[12.549, 0.0, 0.0], [0.0, 12.549, 0.0], [0.0, 0.0, 12.549]], "sites_fractional": [["O", 0.0467, 0.731, 0.0652], ["O", 0.4568, 0.0499, 0.3156], ["O", 0.7031, 0.7213, 0.2144], ["O", 0.1223, 0.653, 0.2517], ["O", 0.6402, 0.5655, 0.3683], ["O", 0.8459, 0.0139, 0.3282], ["O", 0.2027, 0.8669, 0.2318], ["Ge", 0.0145, 0.4754, 0.6048], ["O", 0.0603, 0.356, 0.5531], ["O", 0.9188, 0.6118, 0.2729], ["O", 0.7816, 0.476, 0.9466], ["O", 0.0257, 0.5712, 0.4877], ["O", 0.9393, 0.8128, 0.4848], ["O", 0.2446, 0.1115, 0.305], ["Ge", 0.0999, 0.6287, 0.7666], ["O", 0.3815, 0.7769, 0.8548], ["Ge", 0.1362, 0.9066, 0.8844], ["Ge", 0.6966, 0.712, 0.8652], ["O", 0.3692, 0.4084, 0.2803], ["O", 0.671, 0.503, 0.5695], ["O", 0.3795, 0.2147, 0.1611], ["Ge", 0.5612, 0.4173, 0.577], ["Ge", 0.3163, 0.3391, 0.1712], ["Ge", 0.7554, 0.5708, 0.0432], ["Ge", 0.653, 0.8427, 0.2578], ["O", 0.7517, 0.2698, 0.0006], ["Ge", 0.2038, 0.749, 0.3084], ["O", 0.9587, 0.8235, 0.2468], ["O", 0.3346, 0.7081, 0.3301], ["Ga", 0.4925, 0.075, 0.6908], ["Ge", 0.8597, 0.2475, 0.0846], ["Ge", 0.633, 0.6013, 0.2355], ["O", 0.8889, 0.4889, 0.6543], ["O", 0.9007, 0.981, 0.09], ["O", 0.6615, 0.6625, 0.9894], ["O", 0.1762, 0.3298, 0.1586], ["Ga", 0.0048, 0.8796, 0.3696], ["O", 0.0333, 0.2035, 0.2818], ["O", 0.828, 0.7713, 0.895], ["O", 0.7044, 0.3483, 0.7879], ["Ge", 0.5805, 0.8435, 0.6853], ["O", 0.0628, 0.0082, 0.3767], ["Ga", 0.9578, 0.6893, 0.9599], ["O", 0.3632, 0.382, 0.8578], ["O", 0.1152, 0.5073, 0.6957], ["Ga", 0.7604, 0.0238, 0.678], ["O", 0.406, 0.0114, 0.788], ["O", 0.5663, 0.4014, 0.9736], ["O", 0.5068, 0.4381, 0.7022], ["Ge", 0.8978, 0.8381, 0.7898], ["Ge", 0.3579, 0.0931, 0.2266], ["Ge", 0.4345, 0.4439, 0.9597], ["Ga", 0.812, 0.6097, 0.6733], ["O", 0.499, 0.6138, 0.2034], ["O", 0.3572, 0.4225, 0.0707], ["O", 0.349, 0.9997, 0.1236], ["O", 0.8451, 0.4604, 0.4114], ["Ge", 0.6616, 0.2454, 0.7042], ["O", 0.7014, 0.864, 0.3893], ["O", 0.9804, 0.6154, 0.8372], ["Ge", 0.1113, 0.0875, 0.2767], ["Ge", 0.813, 0.0247, 0.1897], ["O", 0.6961, 0.5099, 0.154], ["O", 0.7969, 0.9619, 0.5451], ["O", 0.0974, 0.7201, 0.6605], ["O", 0.6602, 0.7808, 0.5946], ["Ge", 0.9638, 0.5187, 0.3632], ["Ga", 0.0479, 0.7204, 0.5273], ["O", 0.2136, 0.8686, 0.9915], ["O", 0.4585, 0.4425, 0.4854], ["O", 0.1958, 0.6528, 0.8655], ["O", 0.613, 0.8119, 0.8195], ["O", 0.5154, 0.8322, 0.2686], ["Ge", 0.6936, 0.371, 0.9233], ["O", 0.6941, 0.9504, 0.1794], ["Ga", 0.2016, 0.3432, 0.5538], ["O", 0.8756, 0.6318, 0.068], ["Ge", 0.5062, 0.1169, 0.4292], ["O", 0.3622, 0.7707, 0.1126], ["O", 0.4423, 0.84, 0.6605], ["Ge", 0.7418, 0.9965, 0.4207], ["O", 0.6463, 0.0937, 0.4262], ["O", 0.1313, 0.7886, 0.423], ["O", 0.4914, 0.2494, 0.3895], ["O", 0.1098, 0.0467, 0.141], ["O", 0.2687, 0.3046, 0.4369], ["Ge", 0.3959, 0.3487, 0.4025], ["O", 0.2159, 0.9019, 0.7702], ["O", 0.6164, 0.9818, 0.6835], ["Ge", 0.0108, 0.0564, 0.0429], ["O", 0.77, 0.164, 0.6791], ["Ge", 0.2766, 0.8819, 0.1127], ["O", 0.807, 0.6498, 0.5216], ["O", 0.3382, 0.574, 0.7266], ["O", 0.9642, 0.184, 0.0166], ["O", 0.7987, 0.162, 0.1776], ["O", 0.7108, 0.6119, 0.7725], ["Ge", 0.3579, 0.8847, 0.7689], ["Ge", 0.4285, 0.7305, 0.2274], ["Ge", 0.7423, 0.5431, 0.458], ["Ge", 0.3359, 0.6463, 0.8479], ["O", 0.4221, 0.5823, 0.937], ["Ga", 0.7982, 0.8027, 0.5431], ["O", 0.8688, 0.7566, 0.679], ["O", 0.6222, 0.2927, 0.5766], ["O", 0.2959, 0.3498, 0.6568], ["O", 0.9327, 0.3514, 0.1478], ["O", 0.0556, 0.426, 0.3205], ["O", 0.4513, 0.0857, 0.5508], ["Ge", 0.3705, 0.437, 0.7307], ["Ge", 0.0519, 0.3271, 0.2216], ["O", 0.5499, 0.1869, 0.7591], ["O", 0.0236, 0.8233, 0.8538], ["Ge", 0.9986, 0.7015, 0.1928], ["O", 0.8558, 0.9651, 0.7693], ["O", 0.0685, 0.0228, 0.9209]]}, "structure_after_r2scan": {"lattice_angstrom": [[12.401, 0.396, -0.232], [0.396, 13.345, 0.211], [-0.232, 0.211, 12.02]], "sites_fractional": [["O", 0.0323, 0.716, 0.0637], ["O", 0.4594, 0.0468, 0.2925], ["O", 0.7168, 0.7224, 0.2071], ["O", 0.16, 0.68, 0.2568], ["O", 0.6657, 0.601, 0.389], ["O", 0.8593, 0.9872, 0.3366], ["O", 0.2179, 0.8856, 0.25], ["Ge", 0.0498, 0.483, 0.6167], ["O", 0.1001, 0.3723, 0.5619], ["O", 0.9501, 0.6298, 0.2775], ["O", 0.7455, 0.4418, 0.9519], ["O", 0.0523, 0.5731, 0.4883], ["O", 0.9336, 0.8057, 0.4811], ["O", 0.2466, 0.1095, 0.3024], ["Ge", 0.1077, 0.636, 0.7774], ["O", 0.376, 0.7879, 0.882], ["Ge", 0.1222, 0.9067, 0.8865], ["Ge", 0.6978, 0.7002, 0.8699], ["O", 0.3571, 0.3845, 0.248], ["O", 0.7072, 0.4525, 0.5528], ["O", 0.3598, 0.2025, 0.1308], ["Ge", 0.5715, 0.4259, 0.5511], ["Ge", 0.2942, 0.3216, 0.14], ["Ge", 0.7472, 0.5395, 0.0414], ["Ge", 0.6678, 0.837, 0.2548], ["O", 0.716, 0.2553, 0.0356], ["Ge", 0.2232, 0.7725, 0.33], ["O", 0.9805, 0.8348, 0.2452], ["O", 0.3584, 0.7331, 0.3574], ["Ga", 0.4733, 0.0606, 0.6837], ["Ge", 0.8446, 0.2318, 0.097], ["Ge", 0.6495, 0.613, 0.2456], ["O", 0.9204, 0.4957, 0.6594], ["O", 0.9018, 0.9777, 0.0769], ["O", 0.658, 0.6423, 0.9917], ["O", 0.1535, 0.3125, 0.144], ["Ga", 0.9992, 0.8926, 0.3786], ["O", 0.0422, 0.2095, 0.3126], ["O", 0.8215, 0.7632, 0.915], ["O", 0.6621, 0.3179, 0.8033], ["Ge", 0.5699, 0.8363, 0.6809], ["O", 0.0693, 0.0068, 0.3878], ["Ga", 0.9374, 0.6656, 0.9714], ["O", 0.3768, 0.4236, 0.7991], ["O", 0.1396, 0.5173, 0.7228], ["Ga", 0.7361, 0.0168, 0.6864], ["O", 0.385, 0.0029, 0.7811], ["O", 0.5297, 0.3848, 0.9881], ["O", 0.5166, 0.5104, 0.6447], ["Ge", 0.8807, 0.8434, 0.8102], ["Ge", 0.348, 0.0901, 0.2071], ["Ge", 0.4062, 0.4431, 0.9405], ["Ga", 0.8619, 0.6172, 0.7083], ["O", 0.5107, 0.6302, 0.218], ["O", 0.3056, 0.392, 0.0167], ["O", 0.3339, 0.0017, 0.1034], ["O", 0.8683, 0.4779, 0.4079], ["Ge", 0.619, 0.2305, 0.7093], ["O", 0.7179, 0.855, 0.3931], ["O", 0.9768, 0.625, 0.8311], ["Ge", 0.1088, 0.0916, 0.2894], ["Ge", 0.8225, 0.0086, 0.1889], ["O", 0.7011, 0.5112, 0.1745], ["O", 0.7929, 0.9506, 0.5623], ["O", 0.0926, 0.718, 0.6638], ["O", 0.6481, 0.7812, 0.5843], ["Ge", 0.9858, 0.5252, 0.361], ["Ga", 0.0505, 0.717, 0.5211], ["O", 0.1837, 0.8644, 0.0124], ["O", 0.4979, 0.4342, 0.4224], ["O", 0.1954, 0.6633, 0.8859], ["O", 0.6054, 0.7937, 0.8197], ["O", 0.5293, 0.8389, 0.267], ["Ge", 0.6571, 0.3472, 0.9413], ["O", 0.7052, 0.9419, 0.1768], ["Ga", 0.2394, 0.3751, 0.5319], ["O", 0.879, 0.5694, 0.0506], ["Ge", 0.5099, 0.1089, 0.4081], ["O", 0.3647, 0.7801, 0.1219], ["O", 0.4284, 0.8351, 0.6628], ["Ge", 0.748, 0.9804, 0.4258], ["O", 0.6518, 0.0761, 0.4087], ["O", 0.1376, 0.7978, 0.4396], ["O", 0.5101, 0.2327, 0.3562], ["O", 0.0933, 0.0632, 0.1465], ["O", 0.318, 0.2936, 0.4531], ["Ge", 0.4224, 0.3368, 0.3726], ["O", 0.2044, 0.8953, 0.7723], ["O", 0.5978, 0.9667, 0.6868], ["Ge", 0.0005, 0.0606, 0.0342], ["O", 0.726, 0.15, 0.6709], ["Ge", 0.2754, 0.8874, 0.1181], ["O", 0.8191, 0.646, 0.5492], ["O", 0.3508, 0.6328, 0.7296], ["O", 0.9353, 0.1784, 0.0033], ["O", 0.8138, 0.1388, 0.1964], ["O", 0.7407, 0.6071, 0.7838], ["Ge", 0.3484, 0.8814, 0.7738], ["Ge", 0.4415, 0.7434, 0.2423], ["Ge", 0.7675, 0.5448, 0.4781], ["Ge", 0.3365, 0.6655, 0.8692], ["O", 0.4059, 0.5747, 0.9575], ["Ga", 0.7924, 0.792, 0.5476], ["O", 0.8593, 0.7685, 0.6951], ["O", 0.566, 0.3003, 0.5911], ["O", 0.3031, 0.484, 0.5731], ["O", 0.9138, 0.3295, 0.158], ["O", 0.0635, 0.4267, 0.3077], ["O", 0.453, 0.0812, 0.5323], ["Ge", 0.3836, 0.5113, 0.687], ["Ge", 0.0423, 0.3188, 0.229], ["O", 0.5147, 0.166, 0.7605], ["O", 0.0152, 0.83, 0.857], ["Ge", 0.0272, 0.7172, 0.2053], ["O", 0.8216, 0.9618, 0.8008], ["O", 0.062, 0.026, 0.912]]}, "run_times": ["r²SCAN and HSE06 on the channel's crystal in our DFT code (4 atoms): 11 s on 16 vCPUs (Intel Xeon).", "melt, quench and vibrations of the glass with PET-MAD, 6 runs (116 atoms): 2,028 to 2,430 s each on 4 vCPUs (AMD EPYC).", "r²SCAN relaxation of the glass in our DFT code, 6 runs (116 atoms): 195 to 806 s each on 16 vCPUs (Intel Xeon).", "levels of the glass in our DFT code, once with HSE06 and twice with dielectric-dependent PBE0, 6 runs (116 atoms): 543 to 929 s each on 16 vCPUs (AMD EPYC, Intel Xeon).", "melt and quench of the insulator on the channel with PET-MAD, 10 runs (293 atoms): 1,124 to 2,746 s each on 16 vCPUs (AMD EPYC).", "r²SCAN relaxation of the stack in our DFT code, 10 runs (383 atoms): 387 to 707 s each on 16 vCPUs (Intel Xeon)."]}